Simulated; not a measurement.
{"formula": "Ra2PuSnO6", "space_group": "Fm-3m", "property": "effective masses", "method": {"name": "r²SCAN without spin–orbit coupling or phonons, as the bare bands' conductivity masses, averaged over each edge's carriers at 300 K", "program": "The DFT code and BoltzTraP2 26.3.1"}, "notes": ["The distance to the next band is the least at one k-point, among the states within 0.1 eV of the edge.", "The masses are averaged over magnetic domains.", "The moments are held in their order, which a real crystal may have lost at 300 K. Another order, even of nearly the same energy, can halve or double a heavy mass.", "Values are capped at 50 mₑ. A heavier mass is only rough, and the interpolation's noise can make it far too light.", "In reality an actinide's 5f bands are much changed by spin–orbit coupling and by correlation, which are left out, so the figures for any edge that is made of them are only a rough guide.", "The remaining notes are on the crystal's structure and ground state.", "Nearly all the compounds of Ra from which the hull is built are copies of like elements' compounds, so a missing competing phase is likelier than usual.", "A partly filled 5f shell has several states in r²SCAN, and a calculation can end in one that is up to 0.1 eV per atom above the lowest, with another gap and another ranking of the magnetic orders.", "r²SCAN puts the filled 5f levels of plutonium too high and the empty ones too low, so the real gap may be much wider than r²SCAN's, as it was by 1.5 to 2 eV in our tests of three dioxides.", "r²SCAN can choose the wrong magnetic order, or give one to a crystal that really has none."], "caution": "Some of these results are doubtful; see the notes after them.", "structure": {"cell": {"a": 8.607}, "sites": [["Ra", "8c", 0.25, 0.25, 0.25], ["Pu", "4a", 0, 0, 0], ["Sn", "4b", 0.5, 0.5, 0.5], ["O", "24e", 0.2578, 0, 0]], "relaxed_in": "r²SCAN", "starting_structure": "a guess, made by putting other elements into another crystal's structure, with its cell estimated from like compounds, by learned potentials and a fit to DFT's volumes"}, "values": {"electron_mass_mₑ": 3.4, "electron_density_of_states_mass_mₑ": 6.9, "effective_density_of_conduction_states_at_300_K_per_cm3": 4.6e+20, "distance_to_the_next_conduction_band_of_its_spin_eV": 0.15, "hole_mass_mₑ": "over 50", "hole_density_of_states_mass_mₑ": 29, "effective_density_of_valence_states_at_300_K_per_cm3": 3.9e+21, "distance_to_the_next_valence_band_of_its_spin_eV": 0.02}, "ground_state": {"method": "r²SCAN", "program": "dft", "energy_above_hull_meV_per_atom": 0, "magnetic_order": "antiferromagnetic"}, "notes_on_the_results": {"notes": ["Holes: 160 mₑ in all directions. Their density-of-states mass, with all bands and valleys, is 29.0 mₑ. At the edge's own wavevector, the next band of its spin lies 0.19 eV lower. Among the states within 0.1 eV of the edge, that vertical distance falls to about 0.02 eV.", "HSE06 puts a band edge in another valley, so the masses may differ from these.", "The gap of these bands, 0.91 eV, is well under HSE06's, 3.30, so their edges may be other states than the real ones, or have other shapes.", "The magnetic cell is twice as large as the crystal's primitive cell. That folds the bands, so the next band can be the same one, brought from another wavevector.", "The remaining notes are on the crystal's structure and ground state.", "The ground state's moments on plutonium are the spins alone, without the orbital moments that spin–orbit coupling brings. The real moments on plutonium, and their order, may be quite different, or they may vanish."], "on_the_method": {"known_error": "We have no test on magnets or on bands as narrow as its electrons' and holes', whose masses depend strongly on the functional, and whose real carriers often hop as small polarons."}}, "run_times": {"this_property": ["r²SCAN single point with band energies, 5 runs (20 atoms, 108 k-points, spin-polarised): from 23 s (bands at 1 k-point) to 92 s (bands at 176 k-points) on 16 vCPUs, summing to 4.6 min.", "BoltzTraP2, band interpolation and Boltzmann transport (20 atoms, 12 bands, 168 irreducible k-points): 5 s on 4 vCPUs (AMD EPYC).", "Together these used 74 vCPU-minutes."]}}